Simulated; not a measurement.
{"film": "amorphous In–Ga oxide (In:Ga = 3:1)", "defect": "two H in an oxygen vacancy", "method": "Plane-wave PAW DFT in VASP 6.6.1, with the potentials In_d, Ga_d_GW, Zn, O and H, at 450 eV, in a periodic amorphous cell of about 72 metal atoms, made self-consistent at the one k-point (¼, ¼, ¼). Each run begins with a rough one in PBEsol, which in a charged cell gives a BRMIX warning, as it starts from neutral atoms. Every run is a single point at a structure that r²SCAN relaxed in our DFT code, in a cell that a learned potential had quenched. A defect's structure is a minimum from a search about one site. It needn't be the lowest there, nor its charge the stable one. The cell has one defect for about 100 O, and a uniform background cancels any charge. Its O are matched to the perfect film's by the least movement, which also names any vacant site, and a distance from the defect is from the nearest of that site and its H. r²SCAN and LAK are meta-GGAs, and HSE06 is a screened hybrid. A shift is a core electron's binding energy, as XPS sees it, less its element's mean in the perfect cell. An initial-state shift has no hole, and is that of the depth of r²SCAN's 1s level, for the metals too. A shift with the hole comes from the cost in total energy of taking an electron from one atom's O 1s, In 3d, Ga 2p or Zn 2p shell and out of the cell, while the valence electrons relax, without spin, and the atoms and the other core electrons are held. That cost less the 1s level's depth is set against its mean over eight O, or two atoms of that metal, drawn at random from the perfect cell, and the difference is added to the initial-state shift. A defect's cell is aligned with the perfect one on the levels of the half of the atoms that lie furthest from the defect. The atoms described are any hydroxyl's O, the nearest metal to any H on metal and, where electrons are trapped, the nearby metal or pair of metals whose spheres gain most s electrons in r²SCAN. Beside an H, those must also match the metals that hold the electrons in our DFT code. If that leaves no O or no metal, the most changed one is added, which is that within 4 Å whose 1s level the defect moves most, up or down. In, Ga and Zn count as bonded to O within 2.65, 2.35 and 2.5 Å, and to H within 2.45, 2.2 and 2.25, and H to O within 1.3.", "film's_making": "The film is modelled by 8 cubic, periodic and stoichiometric cells of 180 atoms, with no surface and no hydrogen of their own. A learned potential cooled each from a melt, at 10 K/ps from 1,900 to 700 K, at no pressure. r²SCAN relaxed the cells to zero pressure, though a cube keeps a shear stress of about 1 GPa, and aged them: it put a vacancy (neutral, and +2) or a proton at each O, or a hydride beside each metal atom, relaxed, undid that and relaxed again, and kept any form that was over 0.04 eV lower with no O–O or metal–metal bond. A wider search can still find lower ones. A sputtered or ALD film isn't made so, and its structure may differ.", "known_errors": "An initial-state shift can have the wrong sign beside a defect: in our first 450 or so defects, r²SCAN's hole added 0.4 to 1.0 eV at a hydroxyl, and took 0.3 to 1.0 eV from a metal with trapped electrons, 0.2 ± 0.1 from a hydride's metal and 0.1 ± 0.2 from an O beside a vacancy. Beside a charged defect that was alone, with no free carriers, the shifts would be roughly 0.2 eV higher for each positive charge and lower for each negative one, which can be 100% of them, and that isn't added. The few drawn atoms leave the zero of the shifts with a hole unsure by about 0.04 eV, or 8% of a shift of 0.5 eV. In five defects' cells, a cutoff of 600 eV or four k-points moved r²SCAN's shifts by at most 0.01 eV, or 2% of their mean size. Between gases, such shifts were within about 5% of those of PySCF with all electrons, though each metal had only two or three gases. No larger cell was tried, and no second code has repeated a film.", "lab_check": "Against hydroxyls' measured O 1s shifts in eight crystalline hydroxides and oxyhydroxides, r²SCAN's were 14% (0.16 eV) off on average, mostly too small, which passes our bar of 25%. LAK's and HSE06's were 12% off. In amorphous InGaZnO₄, ZnGa₂O₄ and ZnAl₂O₄, seven separations of O 1s from a metal's line, less the same in that metal's own oxide, were 92% (0.23 eV) off in r²SCAN, which misses that bar, though the sources themselves scatter by 0.1 to 0.3 eV. The shifts of metal–metal bonds in GaSe and InSe had the right sign and were 33% too small, but are too few for a test. No shift at a vacancy or a hydride was checked.", "series": "XPS shifts: pairs of H in oxygen vacancies in amorphous In–Ga oxide (In:Ga = 3:1)", "cell": {"name": "cell 2, site 76", "atoms_with_no_defect": "In54 Ga18 O108", "side_Å": 13.36, "film's_density_g/cm³": 6.51}, "charge": "0", "hydrogen_is": "two H on metals", "metals_about_the_vacant_site_in_the_perfect_film": "InGa2", "atoms_within_4_Å_of_the_defect_or_described_below,_by_their_numbers_in_this_cell,_xyz_in_Å": "the vacant site: -0.07 -0.24 -0.23; H 179: 0.00 0.00 0.00; H 180: -1.56 -2.09 -0.53; Ga 64: -0.64 -2.11 -1.75; Ga 56: 0.18 -0.71 1.44; In 5: 1.03 1.60 -0.56; O 151: -0.51 -2.41 1.63; O 105: -0.01 -0.60 -2.64; O 162: -2.61 -0.34 -2.00; O 126: 0.77 -3.18 -1.10; O 176: 1.89 -0.51 1.96; O 112: -2.55 -4.41 -1.71; O 170: -0.79 2.06 -1.73; Ga 71: 0.47 -3.62 0.69; O 98: -4.29 -2.51 0.26; Ga 55: -2.35 1.27 -1.18; O 100: 0.44 2.47 1.51; O 95: -0.92 -0.02 2.79; O 78: -1.28 -2.77 -3.41; In 42: -4.36 -1.13 -1.29; O 117: 2.41 0.60 -1.85; O 147: -2.63 1.53 0.62; Ga 70: -3.05 -3.43 -3.29; In 23: -4.26 -4.46 -0.54; O 157: -4.64 -2.88 -2.43; O 133: 3.00 2.23 0.30; O 159: -3.06 -5.28 1.07; In 26: -1.62 -0.35 -3.99; In 35: 1.54 0.36 -3.71; In 17: 0.16 1.59 3.56", "atoms": [{"line": "O 1s of atom 162", "is": "the most changed O within 4 Å", "neighbours_(and_how_many_O_each_metal_has)": "Ga at 1.82 Å (4 O), In at 2.05 Å (5 O), In at 2.22 Å (7 O)", "from_the_defect_Å": 2.52, "in_the_perfect_film": "Ga at 1.87 Å (4 O), Ga at 2.00 Å (5 O), In at 2.09 Å (5 O), In at 2.64 Å (7 O)", "moved_from_there_Å": 0.52, "initial-state_shift_in_r²SCAN_eV": -0.34, "of_which_the_change_from_the_perfect_film_eV": -0.8, "shift_with_the_hole_eV": {"r²SCAN": -0.2, "LAK": -0.22, "HSE06": -0.21}}, {"line": "Ga 2p of atom 56", "is": "the nearest metal to an H on metal", "neighbours": "O at 1.80, 1.85 and 1.87 Å; H at 1.61 Å; nearest metal In at 3.02 Å", "from_the_defect_Å": 1.61, "in_the_perfect_film": "O at 1.81, 1.81, 1.87 and 1.88 Å; nearest metal In at 2.98 Å", "moved_from_there_Å": 0.1, "initial-state_shift_in_r²SCAN_eV": 0.24, "of_which_the_change_from_the_perfect_film_eV": 0.61, "shift_with_the_hole_eV": {"r²SCAN": 0.03, "LAK": 0.04, "HSE06": 0.03}}, {"line": "Ga 2p of atom 64", "is": "the nearest metal to an H on metal", "neighbours": "O at 1.86, 1.89 and 1.89 Å; H at 1.53 Å; nearest metal In at 3.00 Å", "from_the_defect_Å": 1.53, "in_the_perfect_film": "O at 1.82, 1.87, 1.99, 2.00 and 2.06 Å; nearest metal In at 2.92 Å", "moved_from_there_Å": 0.61, "initial-state_shift_in_r²SCAN_eV": -0.62, "of_which_the_change_from_the_perfect_film_eV": -0.59, "shift_with_the_hole_eV": {"r²SCAN": -0.73, "LAK": -0.73, "HSE06": -0.78}}], "other_atoms_within_4_Å": {"columns": "the atom (and its neighbours), its distance from the defect in Å, its initial-state shift in r²SCAN, and the change in that from the perfect film, in eV", "rows": ["In 5 (5 O and 1 H, was 6 O) 1.98 0.59 0.40", "O 151 (InGa2) 2.42 0.18 0.06", "O 105 (In2Ga) 2.44 -0.96 0.03", "O 126 (Ga3) 2.64 0.00 -0.31", "O 176 (In2Ga) 2.77 -0.48 0.12", "O 112 (In2Ga) 2.79 -0.94 -0.03", "O 170 (In2Ga) 2.80 0.05 0.29", "Ga 71 (4 O) 2.82 -0.02 -0.10", "O 98 (In3) 2.87 -0.27 0.02", "Ga 55 (4 O) 2.89 -0.45 -0.23", "O 100 (In4) 2.92 0.01 0.22", "O 95 (In3Ga) 2.94 0.40 0.18", "O 78 (In2Ga2) 2.97 -0.14 0.11", "In 42 (5 O) 3.06 -0.37 -0.18", "O 117 (In3) 3.09 -0.21 0.20", "O 147 (In2Ga) 3.10 -0.44 -0.17", "Ga 70 (5 O) 3.42 -0.21 0.03", "In 23 (6 O) 3.59 -0.18 0.00", "O 157 (In3Ga) 3.70 -0.20 -0.01", "O 133 (In4) 3.75 -0.21 0.07", "O 159 (In2Ga) 3.86 0.07 0.02", "In 26 (7 O) 3.87 -0.32 -0.08", "In 35 (5 O, was 6 O) 3.88 -0.11 0.13", "In 17 (5 O) 3.90 0.18 0.22"]}, "initial-state_shifts_in_r²SCAN_of_the_cell's_107_O": {"mean_change_from_the_perfect_film_of_the_16_within_4_Å_eV": 0.0, "greatest_eV": {"here": 0.85, "at_the_same_sites_in_the_perfect_film": 0.83}, "number_over_+0.8_eV": {"here": 1, "at_the_same_sites_in_the_perfect_film": 1}}, "mean_seconds_for_one_hole_on_16_vCPUs,_with_the_last_two_starting_from_r²SCAN's_orbitals": {"the start in PBEsol": 294, "r²SCAN": 474, "LAK": 718, "HSE06": 2778}, "run_times": ["r²SCAN ground state, with core levels and field gradients, in VASP, 2 runs (180 to 181 atoms): 655 to 739 s each on 16 vCPUs (AMD EPYC).", "single points with a core hole in r²SCAN, then LAK, then HSE06, in VASP, 3 runs (181 atoms): 4,023 to 4,706 s each on 16 vCPUs (AMD EPYC).", "LAK ground state, with core levels and field gradients, in VASP (181 atoms): 951 s on 16 vCPUs (Intel Xeon).", "HSE06 ground state, with core levels and field gradients, in VASP (181 atoms): 3,517 s on 16 vCPUs (AMD EPYC)."]}